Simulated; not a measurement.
{"material": "amorphous Si₀.₉Ba₀.₁O₁.₆₃N₀.₁₈ on GaN", "family": "amorphous insulators on GaN and silicon carbide", "design": {"channel": "GaN", "host": "Si", "guest": "Ba", "share": 0.1, "nitrogen": 0.1}, "what": "band alignment of amorphous Si₀.₉Ba₀.₁O₁.₆₃N₀.₁₈ on GaN(0001)", "method": "The line-up is the mean of 10 stacks in r²SCAN, and the insulator's edges are the median of 6 vibrating cells in dielectric-dependent PBE0. All were quenched with the learned potential PET-MAD. The channel's edges are HSE06's, with spin–orbit coupling. The code is our DFT code, but for the channel's lattice and spin–orbit shift and the permittivity, which are VASP's. The interfaces are abrupt, with no interlayer. A stack has a gap if r²SCAN gives it over 0.3 eV at its one k-point. The others are averaged in, and the barriers are unsound if they are the majority. The optical permittivity is from r²SCAN in VASP.", "check_against_measurements": {"summary": "Barriers for holes were compared with 18 photoemission values from three groups, mostly of simple oxides on GaN. A change of insulator within one group's values was 0.63 eV off, against 1.03 eV for predicting no change, but among the metal oxides alone it was hardly better than predicting no change. Barriers for electrons failed the same check (1.6 eV off, no better than no change), and oxynitrides, the interface's own dipole and the other properties are unchecked.", "properties": {"barrier for holes": {"bar": "missed, with an error in a change of 0.63 eV, where 0.5 was allowed and predicting no change gives 1.03", "least_change_taken_as_resolved": "0.65 eV"}}, "failed": {"barrier for electrons": "an error in a change of 1.63 eV, against a bar of 0.50 and 1.60 for predicting no change"}}, "known_limit": "Against 12 measured cases on GaN and SiC, ten of this method's conduction edges were within about 0.8 eV, as often high as low. MgO's was about 3 eV too low, and that of an oxide of Al and Ti 1.5 eV too high. So a change in the barrier for electrons between insulators was no better than predicting none.", "caveats": ["By our own rule, a cell is partly crystallised if its cations' strongest Bragg peak is over half a perfect crystal's. Glassy ones have 0.15 to 0.4 of it, and some lie between.", "The hybrid's gaps of these glasses can miss those of real films by about 2 eV either way. Silica's is 9.9 eV against a measured 8.9 (Afanas'ev and Stesmans, 2000), and MgO's barriers on GaN are 2.3 eV for holes and 0.1 for electrons, against a measured 1.2 and 2.8 (Supardan and colleagues, 2019)."], "against_photoemission": "This very pair wasn't compared. In the check's SiO₂ on GaN, the barrier for holes is within 0.1 eV of the median of 2 series of measurements (whose values span 1.2 eV). Nitrogen moves the valence edge, and this design may miss by another amount.", "percent_of_stacks_with_a_gap": 60.0, "channel_gap_ev": 3.154, "values": {"electron_barrier_ev": 3.593, "hole_barrier_ev": 0.555, "insulator_gap_ev": 7.302, "density_g_cm3": 2.683, "optical_permittivity": 2.407}, "standard_errors_of_sampling": {"electron_barrier_ev": 0.122, "hole_barrier_ev": 0.162, "insulator_gap_ev": 0.082, "density_g_cm3": 0.035, "optical_permittivity": 0.029}, "partly_crystallised_but_counted_with_the_rest": {"stacks": "0 of 10", "cells_of_the_glass": "0 of 6"}, "definitions": "The barrier for holes is the channel's valence edge less the insulator's, and that for electrons is the insulator's conduction edge less the channel's. By our own rule, the glass's valence edge passes over one filled level for every 20 anions, which in oxides usually puts it 0.2 to 0.7 eV under the highest, and with nitrogen can put it further. Its conduction edge passes over up to as many empty levels that are spread over fewer than ten atoms.", "run_times": ["r²SCAN and HSE06 on the channel's crystal in our DFT code (4 atoms): 11 s on 16 vCPUs (Intel Xeon).", "melt, quench and vibrations of the glass with PET-MAD, 6 runs (115 atoms): 1,349 to 2,740 s each on 4 vCPUs (AMD EPYC, Intel Xeon).", "r²SCAN relaxation of the glass in our DFT code, 6 runs (115 atoms): 161 to 673 s each on 16 vCPUs (Intel Xeon).", "levels of the glass in our DFT code, once with HSE06 and twice with dielectric-dependent PBE0, 6 runs (115 atoms): 286 to 429 s each on 16 vCPUs (Intel Xeon).", "melt and quench of the insulator on the channel with PET-MAD, 10 runs (295 atoms): 573 to 3,715 s each on 16 vCPUs (AMD EPYC, Intel Xeon).", "r²SCAN relaxation of the stack in our DFT code, 10 runs (385 atoms): 445 to 1,154 s each on 16 vCPUs (Intel Xeon)."]}